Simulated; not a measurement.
{"formula": "Ca2Mg3Rh", "space_group": "R-3m", "property": "magnetic ground state among collinear orders", "method": {"name": "r²SCAN", "program": "dft", "known_error": "On metals with no moment on V to Ni or in an f shell in our tests, it told rightly whether a magnet has a net moment or is an antiferromagnet in 4 of 7, gave moments to 7 of 18 that have no magnetic order, and made weak magnets' moments several times too large. Its competing phases and elements may have used any of our builds. Put on one zero, their energies agreed within 0.13 meV per atom in nine of ten, but about one magnetic run in fifty ended in another state."}, "notes": ["The moments are spins alone, and a site's is that within a sphere whose radius is about 0.4 of its atom's shortest bond.", "The polarisation is averaged over about 0.1 eV.", "r²SCAN can give a metal moments that are too large, or that the real one lacks, and can choose the wrong order."], "caution": "Some of these results are doubtful; see the notes after them.", "values": {"magnetic_order": "ferromagnetic", "kind_of_order_is_decided_in_this_method": true, "net_moment_μB_per_formula_unit": 1.06, "magnetisation_T": 0.087, "site_moments_μB": {"Ca": 0.08, "Rh": 0.56}, "spin_polarisation_at_fermi_level_percent": 32, "list_of_orders": [{"order": "parallel spins", "energy_meV_per_magnetic_atom": 0}, {"order": "spins opposed in 1/6 of the Rh–Rh pairs at 5.74 Å (0.2 μB on Rh)", "energy_meV_per_magnetic_atom": 32}, {"order": "no moments", "energy_meV_per_magnetic_atom": 33}]}, "structure": {"cell": {"a": 5.993, "c": 13.755}, "sites": [["Ca", "6c", 0, 0, 0.3721], ["Mg", "9d", 0.5, 0, 0.5], ["Rh", "3a", 0, 0, 0]], "relaxed_in": "r²SCAN", "starting_structure": "a calculated one from the Alexandria database"}, "ground_state": {"method": "r²SCAN", "program": "dft", "energy_above_hull_meV_per_atom": 98}, "notes_on_the_results": {"notes": ["By their coarse meshes of k-points, the list's energies can be several meV off.", "This is the lowest state found from six collinear starts. The list's distances and energies, per Rh, are from rougher runs with fewer k-points, on the structure relaxed from parallel spins. With the two compared states relaxed and with the full k-points, the best other state, which has no moments, lies 14.8 meV per Rh higher.", "The ground state leaves out spin–orbit coupling, which is strong on Rh, and can change or remove the moments, and with them the order and any gap."]}}